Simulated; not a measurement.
{"material": "amorphous Hf₅₉Al₂₉Zr₁₂ oxide", "family": "optical oxide films and glasses", "design": {"base": "Hf", "second": "Al", "second_percent": 29, "third": "Zr", "third_percent": 12, "fourth": null, "fourth_percent": 0}, "nominal_atomic_percent": {"Al": 10.16, "Hf": 20.67, "O": 64.97, "Zr": 4.2}, "method": "One cell of this glass, which learned potentials quenched from the melt and DFT then relaxed. One cell's values scatter about the glass's. Springs kept the hot anions from pairing. So fast a quench leaves more disorder than a real glass has, and the composition may really crystallise or unmix. VASP then calculated the cells in r²SCAN+rVV10 at one k-point, without spin. A learned potential proposes how the ions follow a strain or a field, and directions in which it slides are pinned. That can leave one cell's modulus a fifth too high. The moduli are Voigt's averages, an upper bound. Neighbours are counted within 1.32 times the cation's usual distance to its three nearest anions, and their means are over the cations. The mean bond length averages each kind of bond's median. The formation energy is from the elements' crystals and molecules, with no correction. The electrons' responses are plain r²SCAN's. The spectrum is of independent electrons on a finer mesh, with the empty bands raised by HSE06's shift. Tauc's line is fitted where α is 30,000 to 200,000 per cm, and no gap is given where it ends well below the cells' lowest transitions. The index is at 633 nm, from ε∞ in a finite field, with that spectrum's dispersion.", "check_against_measurements": {"summary": "Against measurements on dense films and bulk glasses of oxides and oxynitrides, this method's mean error, and its root-mean-square error in a change, were: density 1% low and 5% (45 cases); Young's modulus 18% low and 21% (29 cases); index 1% high and 3% (34 cases); dielectric constant κ 3% low and 37% (76 cases); Tauc gap 13% low and 23% (31 cases, and 1 with no value). Over amorphous materials of all sorts, they were 1% high and 2% for 50 bond lengths, and 1% high and 13% for 53 coordination numbers. No formation energy or thermal conductivity was compared.", "properties": {"density": {"bar": "met", "least_change_taken_as_resolved": "12%"}, "Young's modulus": {"bar": "missed, with an error in a change of 21% (23% among films), against a bar of 11% and 64% for predicting no change", "least_change_taken_as_resolved": "26%"}, "refractive index": {"bar": "missed, with an error in a change of 4.1% among films, against a bar of 3.5% and 19% for predicting no change", "least_change_taken_as_resolved": "7%"}, "dielectric constant κ": {"bar": "missed, with an error in a change of 37% (45% among films), against a bar of 15% and 90% for predicting no change", "least_change_taken_as_resolved": "57%"}, "Tauc gap": {"bar": "missed, with an error in a change of 23%, against a bar of 9% and 39% for predicting no change", "least_change_taken_as_resolved": "26%"}, "mean bond length": {"bar": "missed, with an error in a change of 2.7% among films, against a bar of 2% and 22% for predicting no change", "least_change_taken_as_resolved": "4%"}, "mean coordination number": {"bar": "missed, with an error in a change of 13% (15% among films), against a bar of 10% and 69% for predicting no change", "least_change_taken_as_resolved": "17%"}}}, "atoms_in_the_cell": {"Al": 10, "Hf": 21, "O": 65, "Zr": 4}, "density_g_per_cm3": 7.68, "youngs_modulus_gpa": 153.381, "mean_coordination": 5.971, "mean_bond_length_angstrom": 2.052, "formation_energy_ev_per_atom": -3.593, "bulk_modulus_gpa": 141.05, "shear_modulus_gpa": 58.153, "failures": [], "structure_from_the_learned_potential": {"cubic_cell_side_angstrom": 10.608, "positions_angstrom": {"Al": [[4.59, 0.502, 8.808], [7.325, 6.855, 1.172], [10.546, 9.987, 5.142], [7.707, 4.403, 6.301], [2.616, 4.874, 10.106], [5.75, 1.361, 1.618], [1.237, 5.632, 2.83], [0.098, 6.138, 10.346], [10.571, 0.9, 2.855], [0.993, 6.918, 5.437]], "Hf": [[10.002, 3.434, 4.463], [6.261, 1.886, 5.04], [5.301, 6.6, 5.82], [4.819, 6.533, 9.134], [0.018, 4.705, 7.564], [7.804, 3.612, 1.903], [5.963, 9.327, 0.102], [8.978, 1.435, 6.858], [3.08, 2.794, 3.549], [5.707, 9.014, 3.546], [10.149, 8.756, 7.814], [9.585, 8.731, 1.295], [3.165, 8.931, 6.565], [8.621, 6.604, 4.373], [7.942, 6.458, 8.822], [6.901, 9.503, 6.625], [2.752, 1.197, 0.7], [0.266, 3.263, 0.764], [2.123, 8.636, 2.933], [6.781, 3.117, 9.133], [4.641, 5.977, 2.202]], "O": [[6.436, 4.995, 9.51], [7.004, 5.548, 5.171], [9.758, 2.597, 2.502], [8.177, 8.388, 7.947], [6.633, 2.464, 0.5], [0.611, 4.466, 9.528], [1.331, 5.684, 6.572], [4.813, 0.51, 0.081], [2.668, 6.662, 2.601], [7.006, 0.95, 6.779], [10.415, 2.899, 6.608], [0.516, 5.234, 1.309], [1.679, 8.839, 8.096], [1.551, 1.653, 2.426], [8.822, 4.741, 3.335], [8.01, 9.622, 0.037], [10.383, 8.125, 5.874], [0.213, 6.598, 3.878], [4.047, 5.694, 0.315], [9.063, 10.109, 6.213], [2.409, 3.305, 0.395], [6.43, 10.59, 4.647], [4.257, 2.308, 5.121], [6.248, 3.509, 6.902], [3.642, 4.834, 8.639], [4.093, 1.702, 2.189], [8.38, 7.597, 2.514], [6.336, 6.603, 7.583], [6.24, 10.301, 1.967], [2.29, 2.727, 7.345], [3.893, 7.293, 7.456], [5.101, 7.026, 3.878], [0.543, 1.496, 10.445], [7.422, 8.114, 5.053], [4.073, 4.285, 2.956], [8.4, 1.795, 8.809], [4.097, 8.324, 10.052], [10.192, 1.218, 4.597], [8.15, 2.845, 5.387], [9.441, 5.153, 5.743], [9.662, 0.133, 1.534], [6.597, 7.358, 10.115], [8.445, 4.554, 7.966], [3.72, 0.179, 7.211], [10.419, 9.193, 9.933], [2.733, 0.381, 9.42], [6.677, 5.318, 1.764], [10.359, 0.331, 8.111], [10.066, 6.655, 8.521], [1.309, 4.048, 3.766], [3.821, 9.494, 3.385], [1.449, 10.377, 5.994], [4.13, 5.042, 5.826], [5.107, 8.773, 5.834], [1.814, 6.596, 9.975], [5.009, 2.241, 8.672], [2.342, 9.868, 1.208], [2.317, 7.979, 4.99], [5.907, 9.875, 8.591], [8.963, 6.722, 0.183], [5.838, 7.86, 1.699], [0.341, 9.664, 3.433], [0.776, 7.946, 1.299], [8.965, 3.631, 0.261], [6.648, 2.315, 3.052]], "Zr": [[2.08, 8.614, 10.153], [1.775, 0.898, 7.669], [4.097, 3.573, 7.11], [9.425, 0.489, 10.051]]}}, "structure_relaxed_by_dft": {"cubic_cell_side_angstrom": 10.545, "positions_angstrom": {"Al": [[4.553, 0.501, 8.747], [7.302, 6.81, 1.161], [10.452, 9.907, 5.099], [7.662, 4.392, 6.264], [2.61, 4.839, 10.043], [5.717, 1.359, 1.62], [1.255, 5.593, 2.807], [0.121, 6.108, 10.311], [10.482, 0.906, 2.85], [0.986, 6.852, 5.409]], "Hf": [[9.945, 3.439, 4.448], [6.199, 1.901, 5.019], [5.236, 6.551, 5.793], [4.793, 6.505, 9.078], [0.057, 4.641, 7.537], [7.775, 3.574, 1.893], [5.93, 9.273, 0.11], [8.91, 1.417, 6.769], [3.059, 2.772, 3.535], [5.699, 8.957, 3.538], [10.094, 8.684, 7.768], [9.542, 8.714, 1.296], [3.137, 8.915, 6.507], [8.59, 6.592, 4.357], [7.909, 6.42, 8.769], [6.849, 9.447, 6.587], [2.753, 1.179, 0.684], [0.307, 3.206, 0.792], [2.107, 8.563, 2.917], [6.75, 3.108, 9.069], [4.648, 5.928, 2.188]], "O": [[6.417, 4.983, 9.463], [6.971, 5.542, 5.145], [9.677, 2.594, 2.52], [8.126, 8.329, 7.897], [6.59, 2.447, 0.491], [0.634, 4.426, 9.497], [1.354, 5.623, 6.533], [4.785, 0.517, 0.083], [2.679, 6.614, 2.573], [6.938, 0.962, 6.751], [10.36, 2.865, 6.548], [0.512, 5.178, 1.31], [1.661, 8.776, 8.027], [1.498, 1.683, 2.372], [8.777, 4.745, 3.314], [7.977, 9.578, 0.02], [10.275, 8.034, 5.813], [0.234, 6.568, 3.834], [4.039, 5.654, 0.313], [8.973, 10.028, 6.145], [2.437, 3.283, 0.414], [6.382, 0.004, 4.628], [4.191, 2.282, 5.129], [6.201, 3.505, 6.857], [3.641, 4.811, 8.583], [4.062, 1.656, 2.206], [8.34, 7.572, 2.493], [6.298, 6.569, 7.531], [6.226, 10.243, 1.961], [2.204, 2.759, 7.424], [3.856, 7.26, 7.403], [5.058, 6.985, 3.861], [0.596, 1.486, 10.303], [7.36, 8.1, 4.981], [4.089, 4.233, 2.943], [8.347, 1.8, 8.72], [4.082, 8.28, 10.02], [10.108, 1.2, 4.584], [8.09, 2.846, 5.34], [9.409, 5.138, 5.723], [9.602, 0.187, 1.507], [6.573, 7.33, 10.054], [8.409, 4.511, 7.92], [3.668, 0.232, 7.15], [10.367, 9.146, 9.879], [2.73, 0.305, 9.365], [6.656, 5.277, 1.752], [10.253, 0.305, 8.043], [10.033, 6.611, 8.47], [1.317, 4.03, 3.751], [3.795, 9.434, 3.377], [1.407, 10.316, 5.963], [4.075, 4.989, 5.764], [5.067, 8.731, 5.794], [1.831, 6.555, 9.906], [4.968, 2.234, 8.627], [2.302, 9.813, 1.221], [2.286, 7.931, 4.961], [5.849, 9.806, 8.525], [8.918, 6.66, 0.181], [5.82, 7.808, 1.694], [0.299, 9.597, 3.382], [0.77, 7.855, 1.273], [8.935, 3.502, 0.24], [6.599, 2.312, 3.036]], "Zr": [[2.065, 8.577, 10.09], [1.716, 0.902, 7.666], [4.04, 3.535, 7.069], [9.353, 0.531, 9.981]]}}, "run_times": ["melt and quench on the learned potential PET-MAD-S 1.6 (with VASP's single points, to correct its pressure), 6 runs (97 to 100 atoms): 6,528 to 9,343 s each on 4 vCPUs (AMD EPYC).", "r²SCAN+rVV10 relaxation in VASP, 6 runs (97 to 100 atoms): 247 to 728 s each on 16 vCPUs (AMD EPYC, Intel Xeon).", "r²SCAN response to a field in VASP, 4 runs (97 to 100 atoms): 731 to 1,712 s each on 16 vCPUs (AMD EPYC, Intel Xeon).", "r²SCAN+rVV10 force constants in VASP, 4 runs (97 to 100 atoms): 375 to 1,293 s each on 16 vCPUs (AMD EPYC, Intel Xeon).", "r²SCAN+rVV10 elastic constants in VASP, 6 runs (97 to 100 atoms): 806 to 2,188 s each on 16 vCPUs (AMD EPYC, Intel Xeon).", "HSE06 levels in VASP, 4 runs (97 to 100 atoms): 161 to 329 s each on 16 vCPUs (AMD EPYC).", "r²SCAN optical spectrum in VASP, 4 runs (97 to 100 atoms): 496 to 1,137 s each on 16 vCPUs (AMD EPYC)."]}